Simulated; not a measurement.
{"formula": "SnGe4Te5", "space_group": "Immm", "property": "surface energy and work function", "of": {"face": "(1 0 3)", "termination": "GeTe, with GeTe at 0.77 Å and SnTe at 1.46 Å beneath it as cut"}, "method": {"name": "r²SCAN+rVV10 on a slab", "program": "dft", "known_error": "In our r²SCAN tests, work functions were 0.2 eV too low on average and up to 0.7 (37 faces of 16 crystals), and five elements' mean surface energies within 21% of measurement; compounds' are untested."}, "notes": ["The surface stress is rough: in our test on one face of a metal, it went from 0.8 to 1.9 N/m with the mesh and the thickness.", "The cut breaks 10.7 Ge–Te (2.94 to 3.04 Å) and 2.7 Sn–Te (3.11 Å) bonds per nm², for the two new faces together.", "The slab is bare and stoichiometric. A learned potential (PET-OMat) chose its cut and starting positions, from which r²SCAN+rVV10 relaxed it, with its middle held. A reconstruction may have been missed, and no other thickness was tried.", "The values leave out spin–orbit coupling."], "caution": "Some of these results are doubtful; see the notes after them.", "values": {"surface_energy_J_per_m2": 0.38, "work_function_eV": null, "tensile_surface_stress_averaged_over_directions_N_per_m": -0.3, "outer_atoms_move_out_from_slab_middle_A": {"Ge": -0.28, "Te": -0.03}}, "structure": {"cell": {"a": 4.251, "b": 6.021, "c": 21.315}, "sites": [["Sn", "2a", 0, 0, 0], ["Ge", "4i", 0, 0, 0.2018], ["Ge", "4i", 0, 0, 0.3983], ["Te", "2d", 0.5, 0, 0.5], ["Te", "4j", 0.5, 0, 0.1064], ["Te", "4j", 0.5, 0, 0.3014]], "relaxed_in": "r²SCAN+rVV10", "starting_structure": "a calculated one from the Alexandria database", "slab": {"atoms": 30, "thickness_A": 10.9, "surface_cell": {"a": 6.02, "b": 12.78, "gamma": 103.6}}}, "ground_state": {"method": "r²SCAN+rVV10", "program": "dft", "energy_above_hull_meV_per_atom": 51, "magnetic_order": "none"}, "notes_on_the_results": {"notes": ["The crystal has next to no gap, but the slab has one of 0.38 eV, and its Fermi level is taken at the middle of that. So its levels are unreliable, and aren't given as values.", "Relaxed in a learned potential, the crystal itself gains a little by distorting, which may have lowered this surface energy by up to 0.03 J/m².", "The atoms of so soft a crystal can stay where the learned potential left them, with forces under the limit, so the outer atoms' moves are unsure.", "The remaining notes are on the crystal's structure and ground state.", "The ground state's bands, in r²SCAN+rVV10, touch or overlap only slightly, and that functional can close a real gap."]}, "run_times": {"this_property": ["The learned potential PET-OMat, first guess at the structure, which DFT may not use (10 atoms): 12 s on 4 vCPUs (AMD EPYC).", "The learned potential PET-OMat, screening and relaxations of candidate slabs, 3 runs (at most 128 atoms): from 33 s (1 face) to 4.3 min (14 faces) on 16 vCPUs (AMD EPYC), summing to 5.9 min.", "r²SCAN+rVV10 relaxation in a fixed cell, 3 runs (cell with vacuum, 4 steps): from 46 s (20 atoms, 30 k-points) to 61 s (40 atoms, 18 k-points) on 16 vCPUs (Intel Xeon), summing to 2.8 min.", "r²SCAN+rVV10 single point, 6 runs: from 43 s (20 atoms, 63 k-points, cell with vacuum) to 2.9 min (20 atoms, 441 k-points) on 16 vCPUs, summing to 8.2 min.", "r²SCAN+rVV10 single point with band energies, 3 runs (cell with vacuum): from 68 s (20 atoms, 63 k-points, bands at 16 k-points) to 95 s (40 atoms, 39 k-points, bands at 15 k-points) on 16 vCPUs (Intel Xeon), summing to 4.3 min.", "Together these used 5.7 vCPU-hours.", "These runs were for 3 cuts of its faces together."]}}